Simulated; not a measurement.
{"formula": "NaAm3Ti2Sb2O14", "space_group": "C2/m", "property": "band gap", "method": {"name": "HSE06, without phonons or spin–orbit coupling", "program": "our DFT code", "known_error": "We have no test on such magnets, and in our tests on four magnetic dioxides of actinides HSE06 missed the measured gap by 0.3 eV on average."}, "notes": ["The least direct gap is taken within one spin.", "With americium this gap may depend on the code: in our one test, of its diiodide, VASP's was 0.4 eV narrower than our DFT code's.", "Spin–orbit coupling, which is left out, splits a partly filled f shell, and may change this gap markedly.", "Coordinates of k are in the reciprocal axes of the conventional cell.", "The remaining notes are on the crystal's structure and ground state.", "Nearly all the compounds of Am from which the hull is built are copies of like elements' compounds, so a missing competing phase is likelier than usual.", "A partly filled 5f shell has several states in r²SCAN, and a calculation can end in one that is up to 0.1 eV per atom above the lowest, with another gap and another ranking of the magnetic orders. In our tests against measurement, r²SCAN bound trivalent americium too weakly, by about 0.8 eV for each Am atom, and tetravalent by 0.4. So it can make americium divalent where it really isn't.", "The ground state's moments on americium are the spins alone, without the orbital moments that spin–orbit coupling brings. In trivalent americium, the usual kind, the orbital moment cancels the spin, so americium may really have no moment.", "r²SCAN puts the filled 5f levels of americium too high and the empty ones too low, so the real gap may be much wider than r²SCAN's, as it was by 1.5 to 2 eV in our tests of three dioxides.", "r²SCAN can choose the wrong magnetic order, or give one to a crystal that really has none."], "caution": "The crystal's structure or ground state is in some doubt; see the notes after the results.", "structure": {"cell": {"a": 12.581, "b": 7.368, "c": 7.26, "beta": 124.8}, "sites": [["Na", "2a", 0, 0, 0], ["Am", "2c", 0, 0, 0.5], ["Am", "4e", 0.25, 0.25, 0], ["Ti", "2b", 0, 0.5, 0], ["Ti", "2d", 0, 0.5, 0.5], ["Sb", "4f", 0.25, 0.25, 0.5], ["O", "4i", 0.1288, 0, 0.872], ["O", "4i", 0.1745, 0, 0.4257], ["O", "4i", 0.4292, 0, 0.1817], ["O", "8j", 0.124, 0.3004, 0.575], ["O", "8j", 0.1282, 0.3086, 0.1803]], "relaxed_in": "r²SCAN", "starting_structure": "a guess, made by putting other elements into another crystal's structure, with its cell estimated from like compounds, by learned potentials and a fit to DFT's volumes"}, "values": {"band_gap_eV": 2.17, "gap_type": "indirect", "valence_top_at": "zone-boundary point k = (1, 0, −0.5)", "conduction_bottom_at": "Γ", "least_direct_gap_eV": 2.28, "least_direct_gap_at": "Γ", "band_gap_with_spin_orbit_eV": null}, "ground_state": {"method": "r²SCAN", "program": "our DFT code", "energy_above_hull_meV_per_atom": 0, "band_gap_eV": 0.48, "band_gap_with_spin_orbit_eV": 0.34, "magnetic_order": "ferromagnetic", "kind_of_order_is_decided_in_this_method": false}, "notes_on_the_results": {"notes": ["Both edges belong to the majority spin.", "HSE06 with spin–orbit coupling isn't set up here for magnets. The change that the coupling makes in r²SCAN would leave a gap of 2.03 eV, but what it does to this partly filled shell there needn't hold in HSE06.", "The remaining notes are on the crystal's structure and ground state.", "The magnetic order is undecided, since the lowest states are too close to rank with confidence.", "The gap depends on the order: in r²SCAN and on the same k-points, another state, with opposed spins and no net moment, has a gap that is 0.13 eV wider."]}, "run_times": {"this_property": ["Our DFT code, HSE06 single point with band energies, 2 runs (22 atoms, 3×3×3 k-mesh, bands at 7 k-points, spin-polarised): 8.2 to 10 min each on 16 vCPUs (Intel Xeon).", "Our DFT code, PBEsol+U single point, 2 runs (22 atoms, 2×2×2 k-mesh, spin-polarised): 30 to 34 s each on 4 vCPUs (Intel Xeon).", "Our DFT code, PBEsol+U search for the lowest filling of the orbitals (22 atoms, 2×2×2 k-mesh, spin-polarised, light settings): 36 s on 4 vCPUs (Intel Xeon).", "Together these used 5.1 vCPU-hours."]}}